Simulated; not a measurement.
{"formula": "C4H4N4O8", "space_group": "P-1", "property": "relaxed structure and formation energy", "method": {"name": "r²SCAN+rVV10", "program": "dft", "known_error": "On molecular and organic crystals with hydrogen in our tests, none with a Hubbard U, it put 14 formation energies 0.1 eV per atom below their measured enthalpies, and made volumes 5% too small, on average. Its competing phases and elements may have used any of our builds. Put on one zero, their energies agreed within 0.13 meV per atom in nine of ten, but about one magnetic run in fifty ended in another state."}, "notes": ["The hull is built from a list of measured and predicted phases of these elements, in the same method. Most of those were relaxed by a learned potential and then loosely by DFT, which in a few left the potential's cell as it was.", "The formation energy leaves out zero-point energy, which matters with so much hydrogen.", "The cohesive energy is relative to free atoms, and not to free molecules.", "An organic compound can lie far above the hull and still keep, since its bonds change only over high barriers.", "The groups are judged by their atoms' distances, and leave out bonds to metals.", "A label such as C1 counts that element's sites, in the structure's order.", "The formation energy is relative to graphite, H₂ molecules, O₂ molecules and N₂ molecules.", "Our list of phases has no other structure of this formula, so none was compared.", "In a crystal of molecules, the gap in r²SCAN+rVV10 was typically 35 to 45% narrower than by G₀W₀ in our tests."], "values": {"formation_energy_eV_per_atom": -0.148, "energy_above_hull_meV_per_atom": 828, "cohesive_energy_eV_per_atom": 4.26, "band_gap_eV": 3.76, "gap_is_direct": false, "least_direct_gap_eV": 3.78, "density_g_per_cm3": 1.95, "volume_Å3_per_atom": 10.04, "magnetic_order": "none", "covalent_groups_of_non_metals_per_formula_unit": {"C4H4N4O8": 1}, "dimensions_of_bonding": 0, "is_polar": false, "nearest_neighbours_Å": {"C–H": 1.09, "O–N": 1.21, "C–N": 1.51}, "neighbours": {"C1 and C4": "2 N at 1.51 to 1.52 Å and 2 C at 1.53 Å", "C2 and C3": "2 H at 1.09 Å (110° apart) and 2 C at 1.53 Å (C–C–C 89°)", "H1, H2, H3 and H4": "1 C at 1.09 Å", "O1, O2, O3, O4, O5, O6, O7 and O8": "1 N at 1.21 to 1.22 Å", "N1, N2, N3 and N4": "2 O at 1.21 to 1.22 Å (126 to 127° apart) and 1 C at 1.51 to 1.52 Å"}, "lowest_mixture_of_other_formulas": [{"formula": "CO2", "space_group": "Pa-3", "share_of_atoms": 0.4, "formation_energy_eV_per_atom": -1.384, "structure_is_from": "the Materials Project"}, {"formula": "NH4HCO3", "space_group": "Pccn", "share_of_atoms": 0.333, "formation_energy_eV_per_atom": -0.965, "structure_is_from": "the Materials Project"}, {"formula": "N2", "space_group": "P4_2/mnm", "share_of_atoms": 0.133, "formation_energy_eV_per_atom": -0.047, "structure_is_from": "the Materials Project"}, {"formula": "C3H3O3N3", "space_group": "C2/c", "share_of_atoms": 0.133, "formation_energy_eV_per_atom": -0.711, "structure_is_from": "the Materials Project"}], "energy_above_that_mixture_meV_per_atom": 828}, "measured": ["Measured at an unlisted temperature: a = 6.301 Å, b = 7.858 Å, c = 8.736 Å, α = 85.88°, β = 84.62° and γ = 85.13° (Gilardi et al., Acta Crystallographica C, 1992; COD 2000624). The relaxed volume is 6.2% smaller. In the measured cell, the relaxed fractional coordinates put every atom but H within 0.22 Å of its measured place, and every H within 0.37 Å. A measured place of H is often rough, above all where it was found with X-rays, which hardly see H and put it too near the atom that it is bonded to.", "Measured: volume 10.70 Å³/atom (diffraction)."], "structure": {"cell": {"a": 6.091, "b": 7.451, "c": 8.907, "alpha": 85.31, "beta": 86.61, "gamma": 86.9}, "sites": [["C", "2i", 0.0307, 0.0056, 0.1166], ["C", "2i", 0.0884, 0.8679, 0.9999], ["C", "2i", 0.4308, 0.3694, 0.4877], ["C", "2i", 0.4517, 0.4888, 0.6176], ["H", "2i", 0.0144, 0.7389, 0.0279], ["H", "2i", 0.2637, 0.8471, 0.9722], ["H", "2i", 0.2625, 0.3532, 0.4591], ["H", "2i", 0.5182, 0.2383, 0.5019], ["O", "2i", 0.0647, 0.2156, 0.6959], ["O", "2i", 0.1054, 0.623, 0.595], ["O", "2i", 0.2035, 0.5472, 0.823], ["O", "2i", 0.2426, 0.0834, 0.3123], ["O", "2i", 0.249, 0.9579, 0.6962], ["O", "2i", 0.2967, 0.5007, 0.1959], ["O", "2i", 0.3602, 0.144, 0.0795], ["O", "2i", 0.45, 0.7536, 0.2162], ["N", "2i", 0.1085, 0.0618, 0.7464], ["N", "2i", 0.2295, 0.0848, 0.1771], ["N", "2i", 0.2329, 0.5579, 0.6867], ["N", "2i", 0.4184, 0.5955, 0.2532]], "relaxed_in": "r²SCAN+rVV10", "before_relaxation": {"source": "a measured one from the Crystallography Open Database", "space_group": "P-1", "cell": {"a": 6.301, "b": 7.858, "c": 8.736, "alpha": 85.88, "beta": 84.62, "gamma": 85.13}, "sites": [["C", "2i", 0.0234, 0.0095, 0.1162], ["C", "2i", 0.0918, 0.8742, 0.9988], ["C", "2i", 0.4385, 0.3775, 0.4813], ["C", "2i", 0.4489, 0.483, 0.6225], ["H", "2i", 0.058, 0.761, 0.012], ["H", "2i", 0.252, 0.862, 0.976], ["H", "2i", 0.285, 0.358, 0.458], ["H", "2i", 0.494, 0.282, 0.503], ["O", "2i", 0.074, 0.2012, 0.6923], ["O", "2i", 0.1081, 0.6123, 0.5996], ["O", "2i", 0.192, 0.5335, 0.8316], ["O", "2i", 0.2164, 0.0803, 0.3177], ["O", "2i", 0.2545, 0.9579, 0.6925], ["O", "2i", 0.3248, 0.5129, 0.1874], ["O", "2i", 0.3378, 0.1373, 0.0833], ["O", "2i", 0.451, 0.7511, 0.2218], ["N", "2i", 0.1147, 0.0565, 0.7418], ["N", "2i", 0.2089, 0.0808, 0.1821], ["N", "2i", 0.2306, 0.5473, 0.6912], ["N", "2i", 0.4328, 0.5992, 0.2512]]}}, "notes_on_the_results": {"notes": ["DFT reaches this structure both by itself and after a learned potential has taken the relaxation's first steps. No distortion of lower symmetry was looked for, except any that an order of spins or orbitals brings, so the crystal may be unstable against one.", "Its volume ends 6% smaller than in the measured structure from which it began. The calculation leaves out thermal and zero-point expansion.", "The strongest bonds, judged by their lengths, form separate C₄H₄O₈N₄ groups, and the shortest contact between those is H–O at 2.31 Å. Between atoms other than H it is O–N at 2.75 Å.", "The relaxed crystal is itself among the listed phases, and the Materials Project or the COD lists a sample in its space group.", "No moments survive from a start with parallel spins.", "The band gap is indirect, from the zone-boundary point k = (0.5, 0, 0.5) to the zone-boundary point k = (0.5, 0.5, 0.5). The least direct gap lies at the zone-boundary point k = (0.5, 0.5, 0.5). Here k is in the reciprocal axes of the conventional cell."]}, "run_times": {"relaxation_and_ground_state": ["The learned potential PET-MAD, first guess at the structure, which DFT may not use (40 atoms): 20 s on 4 vCPUs (Intel Xeon).", "r²SCAN+rVV10 single point, 2 runs (40 atoms, 24 k-points, spin-polarised): 10 to 11 s each on 16 vCPUs (AMD EPYC).", "r²SCAN+rVV10 relaxation, 4 runs (40 atoms): from 15 s (18 k-points, 7 steps) to 22 s (100 k-points, 2 steps) on 16 vCPUs (AMD EPYC), summing to 72 s.", "r²SCAN+rVV10 single point with band energies, 3 runs (40 atoms, 24 k-points): from 8 s (bands at 15 k-points) to 21 s (bands at 115 k-points) on 16 vCPUs (AMD EPYC), summing to 44 s.", "Together these used 38 vCPU-minutes."]}}